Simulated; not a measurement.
{"formula": "Cs2Te3", "space_group": "Cmc2_1", "property": "point defect", "of": {"defect": "Sb on Te's site", "site": ["Te", "4a", 0, 0.2808, 0.6539]}, "method": {"name": "HSE06 supercell at one k-point, with the atoms held where r²SCAN+rVV10 left them after a search in PBEsol, and corrected for its size", "program": "VASP 6.6.1, with our DFT code for the band gap and the permittivities, our DFT code for the search for higher spins, and pydefect 0.10.1 for the correction"}, "notes": ["Charges from +1 to −1 were calculated, in a supercell of 50 atoms whose images lie 12.1 Å apart. There, at one mean-value k-point, away from Γ, VASP relaxed eleven defect structures with PBEsol, and then, with r²SCAN+rVV10, the best at each charge that the defect held. A relaxation stops, often at its first step in the second functional, once it is predicted to gain under 4 meV more in the first or 8 meV in the second, and that gain is counted. One that runs out of steps may have up to 50 meV left. The size correction (after Kumagai and Oba) uses a static permittivity of 6.0 to 14.5 by axis. Of two sites it is on the one that is lowest at a charge of −1, by 0.48 eV in PBEsol. Its other charges were started only there, and on another site its levels may differ.", "Only the nearest neighbours are listed, so longer bonds may be left out.", "The remaining notes are on the crystal's structure and ground state.", "Without spin–orbit coupling, a narrow gap in r²SCAN+rVV10 of a compound of Sb, Te, Hg or Tl can be too wide as well as too narrow."], "structure": {"cell": {"a": 8.581, "b": 12.132, "c": 8.567}, "sites": [["Cs", "4a", 0, 0.0802, 0], ["Cs", "4a", 0, 0.4095, 0.2168], ["Te", "4a", 0, 0.2808, 0.6539], ["Te", "8b", 0.2495, 0.3326, 0.8516]], "relaxed_in": "r²SCAN+rVV10", "starting_structure": "a calculated one from the Materials Project"}, "values": {"host_band_gap_eV": 1.16, "stable_charges": [1, 0], "transition_levels": [{"charges": "+1/0", "above_valence_band_eV": null, "below_conduction_band_eV": null}]}, "ground_state": {"method": "r²SCAN+rVV10", "program": "our DFT code", "energy_above_hull_meV_per_atom": 0, "magnetic_order": "none"}, "notes_on_the_results": {"notes": ["VASP then ran HSE06 on three of the defect's structures and on the perfect cell, with the atoms held. Those are the states that were stable in r²SCAN or might become so, and the hybrid hasn't tested any other charge. The valence-band top is the perfect cell's highest level, moved by r²SCAN's step from its k-point to the true top, and the gap of 1.2 eV is HSE06's by our DFT code. These values leave out spin–orbit coupling, which narrows the ground state's gap by 0.05 eV.", "As the Fermi level rises through the gap, the defect's charge goes from +1 to 0. No negative state was found to be stable in the gap (though the crossing (0/−1) lies only 0.03 eV inside the conduction band).", "At a charge of 0, with one unpaired electron and 61% of the atoms' spin on one Sb, it has 2 Te at 2.78 Å, where Te had 2 Te at 2.80 Å. At a charge of +1, it has 2 Te at 2.74 Å, where Te had 2 Te at 2.80 Å, and lies 0.4 Å off the site.", "Where a closed shell's last filled and first empty orbitals lay close in energy and were at least partly localised, our DFT code relaxed it in r²SCAN+rVV10 both without spin and as a triplet. For the charge of +1, where they lay 0.29 eV apart, the triplet puts a hole into the valence band, and so isn't counted as a state of the defect; its total energy is 0.18 eV higher than the closed shell's. For the charge of −1, where they lay 0.45 eV apart, the triplet puts an electron into the conduction band, and so isn't counted as a state of the defect; its total energy is 0.40 eV higher than the closed shell's. Our DFT code then ran HSE06 on both spins, each held at its own structure in r²SCAN+rVV10. In HSE06 the triplet at +1 puts a carrier into a band. At the closed shell's structure instead, the triplet lies 0.36 eV higher than the closed shell. In HSE06 the triplet at −1 puts a carrier into a band. At the closed shell's structure instead, the triplet puts a carrier into a band. No state with opposed spins and no net moment was sought.", "With two or more holes, this defect may have a lower structure than the search found, since the atoms around it can then bond or move in more ways than were tried. So the values that this is likeliest to change aren't given, and the others are for the structures that were found."], "on_the_method": {"known_error": "Only two deep acceptors' levels were checked, which were 0.06 and 0.13 eV deeper than measured."}}, "run_times": {"this_property": ["Our DFT code, r²SCAN single point, 2 runs (10 atoms): 14 s (3×3×3 k-mesh) and 29 s (90 k-points) on 4 vCPUs (AMD EPYC).", "Our DFT code, r²SCAN single point with band energies (10 atoms, 60 k-points, bands at 78 k-points): 23 s on 16 vCPUs (AMD EPYC).", "Our DFT code, r²SCAN single point with band energies (10 atoms, 60 k-points, bands at 17 k-points): 37 s on 4 vCPUs (AMD EPYC).", "Our DFT code, HSE06 single point with band energies (10 atoms, 48 k-points, bands at 3 k-points): 2.4 min on 32 vCPUs (Intel Xeon).", "Our DFT code, r²SCAN single point with band energies (10 atoms, 48 k-points, bands at 4 k-points): 20 s on 4 vCPUs (AMD EPYC).", "Our DFT code, r²SCAN DFPT Γ-point phonons, permittivity and Born charges with their ground state (10 atoms, 60 k-points, 240-point k-mesh for the density and further k-points of its own for the field's response): 5.3 min on 16 vCPUs (Intel Xeon).", "pydefect, finite-size charge corrections, 19 runs: 2 to 4 s each on 4 vCPUs, summing to 50 s.", "Our DFT code, r²SCAN+rVV10 relaxation of a supercell's atoms, to compare its spins, 4 runs (50 atoms, 1 k-point): from 71 s (3 steps) to 5.0 min (spin-polarised, 5 steps) on 4 vCPUs (Intel Xeon), summing to 12 min.", "Our DFT code, HSE06 single point of a supercell, to compare its spins, 6 runs (50 atoms, 1 k-point): from 98 s to 12 min (spin-polarised) on 4 vCPUs (Intel Xeon), summing to 32 min.", "Its runs, timed or not, include those on the perfect crystal, and the semilocal search for the defect's structures."]}}